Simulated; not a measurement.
{"step": "Ta(CH3CH(CH2)CH3)F4* → TaF4* + CH3CH(CH2)CH3*", "abbreviations": {"CH3CH(CH2)CH3": "isobutyl, C4H9"}, "face": "Al₃Ta(110)", "about": "Part of a network of reactions for the thermal atomic layer deposition of Al3Ta on itself. The slab was cut from the crystal at rev-vdW-DF2's lattice (a = 3.846, c = 8.550 Å), and is 8.1 Å thick, with its lowest 57% of atoms held and Al outermost. In rev-vdW-DF2 it had the lowest surface energy of 23 endings of 9 low-index faces that aren't polar, each in its smallest cell, at chemical potentials midway between those of the film's equilibria with its two neighbouring solids. In rev-vdW-DF2's tests of this slab with Cl, CO and an adatom, a finer k-mesh than the energies' moved an energy of adsorption by up to 0.01 eV (0.7%), a wider cell (where the site was the same) by 0.01 eV (0.6%), and more held layers by 0.04 eV (2.3%), where the percentages are of those energies' mean size.", "method": "Plane-wave PAW DFT in our DFT code. rev-vdW-DF2 made the structures and vibrations, from starts that learned potentials proposed, and r²SCAN+rVV10, optB88-vdW and RPBE are single points on those structures. optB88-vdW is close kin to rev-vdW-DF2, so their agreement shows little, and RPBE has no dispersion, so it binds large fragments too weakly. A star marks what is adsorbed. Each fragment is alone in its cell on a clean face, where a film that grows is crowded and rough. Energies are electronic, with no zero-point energy unless they say so. The slab is Al66Ta18, with its lowest 48 atoms held, in a cell of 1.40 nm² by 27.5 Å, with a dipole correction. Its k-mesh is 2×2 shifted for structures and 3×3 for energies, which are extrapolated from a Gaussian smearing of 0.2 eV. Each energy had a search for lower electronic states. rev-vdW-DF2's also tested for a magnet, and the other methods have spin only where it found one. Wavenumbers are with the slab held still, so by the reduced mass the stretch of a bond to one of its atoms is too low, by up to about half where that atom is much the lighter. Reactants and products are each at their lowest found, and apart, from runs that aren't among those timed here. Atoms count as bonded within 1.22 times the sum of their covalent radii plus 0.1 Å, and hollows of different stacking aren't told apart.", "search": "The learned potential PET-MAD began 18 scans and 40 guesses with the bonds half made, and refined the lowest, which it also tried at 24 other places. Another learned potential climbed from 32 copies of the lowest tops. DFT tried 2 of the lowest paths, and a lower one may exist. Moves between sites and conformers are taken to be faster than the step. One calculator jumped between all these structures, which is the likely cause of any warning on its trajectory's energy.", "known_errors": ["Against 15 barriers of small molecules on Ru, Rh, Ir and NiAl, derived from measurements (three are those of functionals that match molecular beams, one of them RPBE), the mean absolute error was 0.41 eV (46% of the mean size) in rev-vdW-DF2, 0.50 (55%) in r²SCAN+rVV10, 0.35 (39%) in optB88-vdW and 0.16 (18%) in RPBE. On average rev-vdW-DF2 put the 7 from the gas 0.56 eV (77%) too low, the 5 splittings on the surface 0.29 eV (31%) too low and the 3 recombinations 0.28 eV (22%) too high. In rev-vdW-DF2, 29 differences between them of over 0.2 eV (0.87 on average) were 58% off, and 86% had the right sign. So rev-vdW-DF2 missed our pass mark (0.2 eV and 25%, with differences under 50% off and 85% right in sign). RPBE met it. Trends between faces are barely tested. No measured case had a halogen, a precursor or a large ligand, or was on Mo or a silicide.", "In all 26 whole reactions that were checked against tabulated enthalpies (of metal halides, carbonyls and RuO₄), all four methods put the way from the gaseous precursor to the film too far uphill, by a mean 1.6 to 1.9 eV a molecule (47% to 57% of the mean size). Their spread doesn't show this error, and how it's shared among the steps is unknown.", "A random 162 steps were searched again on PET-MAD alone, about three times as hard and from another seed. In rev-vdW-DF2 its top was over 0.1 eV lower (about 14% of a typical barrier) in 24, and that much higher in 11. Only 10 of the lower ones were converged saddles that lead to the products, and those were at most 0.5 eV lower.", "As a test of the program alone, VASP made r²SCAN+rVV10 single points on the same structures for 1099 steps of smaller fragments without spin. Its barriers differed from our DFT code's by a mean 0.004 eV (0.6% of their mean size), and by at most 0.03."], "outcome": "The top is a saddle that was converged on DFT's forces, with a negative curvature along its mode. DFT relaxations from its two sides gave the structures before and after it. Those could stop at 0.05 eV/Å, so either may be a shelf and no true minimum.", "top_above_the_reactants_eV": {"rev-vdW-DF2": 0.5, "r²SCAN+rVV10": 0.67, "optB88-vdW": 0.52, "RPBE": 0.44, "range": "0.23 eV, 43% of their mean size (0.17 eV without RPBE)"}, "reaction_energy_eV": {"rev-vdW-DF2": -0.17, "r²SCAN+rVV10": 0.06, "optB88-vdW": -0.15, "RPBE": -0.37, "range": "0.43 eV, 229% of their mean size (0.23 eV without RPBE)", "signs": "differ"}, "rates": {"about": "By transition-state theory, at kT/h over the highest in free energy of the top and the two sides, with no tunnelling, diffusion or count of equivalent paths. Where two fragments meet, a constant is per site, and is to be multiplied by both coverages. The adsorbate's atoms vibrate harmonically on a rigid slab, with imaginary modes and those under 50 cm⁻¹ raised to that, which understates the entropy of what is loosely bound.", "°C": [200, 300, 400], "forward": {"rev-vdW-DF2_zero_point_change_to_the_top_eV": -0.02, "rev-vdW-DF2_prefactor_over_the_top_at_300_°C_per_s": "5.1e+12", "log10_rate_constant_per_s": {"rev-vdW-DF2": [7.5, 8.5, 9.1], "r²SCAN+rVV10": [5.7, 7.0, 7.9], "optB88-vdW": [7.4, 8.3, 9.0], "RPBE": [8.2, 9.0, 9.6], "range": [2.5, 2.0, 1.7], "range_without_RPBE": [1.8, 1.5, 1.2]}}, "backward": {"rev-vdW-DF2_zero_point_change_to_the_top_eV": 0.04, "rev-vdW-DF2_prefactor_over_the_top_at_300_°C_per_s": "4.6e+11", "log10_rate_constant_per_s": {"rev-vdW-DF2": [4.1, 5.4, 6.3], "r²SCAN+rVV10": [4.8, 5.9, 6.7], "optB88-vdW": [4.2, 5.4, 6.3], "RPBE": [2.6, 4.2, 5.2], "range": [2.2, 1.7, 1.5], "range_without_RPBE": [0.7, 0.5, 0.4]}}}, "in_rev-vdW-DF2": {"apart": {"Ta(CH3CH(CH2)CH3)F4*": "Ta to 4 Al and 1 Ta; F to 1 Al (×4)", "TaF4*": "Ta to 4 Al and 1 Ta; F to 1 Al (×4)", "CH3CH(CH2)CH3*": "C to 1 Al"}, "along_the_path": {"before": {"eV_against_the_top_on_the_structures_mesh": -0.22, "parting_Ta1–C2_Å": 2.37, "bonded": "Ta to 4 Al and 1 Ta; C to 1 Al; F to 1 Al (×3)"}, "top": {"eV_against_the_top_on_the_structures_mesh": 0.0, "parting_Ta1–C2_Å": 3.17, "bonded": "Ta to 4 Al and 1 Ta; C to 1 Al; F to 1 Al (×2)"}, "after": {"eV_against_the_top_on_the_structures_mesh": -0.04, "parting_Ta1–C2_Å": 3.68, "bonded": "Ta to 3 Al and 1 Ta; C to 1 Al; F to 1 Al (×2)"}}, "at_the_top": {"bonds_to_the_slab_Å": {"Ta1–Ta(s)": [2.77], "Ta1–Al(s)": [2.91, 2.91, 3.2, 3.33], "C2–Al(s)": [2.07], "F16–Al(s)": [1.83], "F17–Al(s)": [1.86]}, "own_bonds_Å": {"C2–C5": 1.54, "C5–C7": 1.53, "C5–C11": 1.53, "Ta1–F15": 1.91, "Ta1–F16": 2.14, "Ta1–F17": 2.08, "Ta1–F18": 1.9}, "bader_charge_e": -2.03, "bader_charges_e": {"Ta1": 1.71, "C2": -0.62, "C5": 0.07, "C7": 0.02, "C11": 0.01, "F15": -0.68, "F16": -0.85, "F17": -0.85, "F18": -0.68}, "work_function_eV": {"clean": 4.01, "with_it": 4.24}, "d_band_centre_of_the_bonded_atoms_when_clean_eV": 0.47, "largest_move_of_a_slab_atom_Å": 0.28, "wavenumbers_cm-1": "38i 42 57 79 86 100 108 121 129 161 173 206 240 250 256 285 313 338 363 382 407 414 425 522 574 604 621 794 892 928 938 996 1047 1146 1149 1196 1300 1309 1342 1356 1367 1424 1434 1444 1448 2860 2882 2911 2920 2921 2969 2983 2988 2994", "structure_Å": "Ta1 0.00 0.00 1.60; C2 2.19 -2.18 2.32; H3 1.44 -1.74 3.00; H4 3.08 -1.53 2.44; C5 2.47 -3.60 2.84; H6 3.09 -4.14 2.09; C7 3.28 -3.54 4.14; H8 4.23 -3.01 4.00; H9 2.72 -3.01 4.93; H10 3.51 -4.56 4.51; C11 1.18 -4.39 3.04; H12 0.53 -3.91 3.79; H13 0.60 -4.46 2.11; H14 1.40 -5.42 3.39; F15 -1.83 0.16 2.13; F16 -0.38 2.09 1.81; F17 -0.65 -1.96 1.86; F18 1.56 0.60 2.50; Ta(s) 0.46 0.00 -1.12; Al(s) 1.93 -2.18 0.27; Al(s) -0.90 2.29 0.06; Al(s) -0.92 -2.28 0.04; Al(s) 1.93 2.13 -0.07"}}, "run_times": ["a search for a fragment's poses with the learned potential PET-MAD (102 atoms): 1,786 s on 16 vCPUs (Intel Xeon).", "a search for a step's saddles with the learned potential PET-MAD (102 atoms): 2,217 s on 16 vCPUs (AMD EPYC).", "rev-vdW-DF2 search for a saddle and its ends in our DFT code, with the learned potential PET-MAD choosing the steps, 3 runs (102 atoms): 1,702 to 8,675 s each on 16 vCPUs (AMD EPYC, Intel Xeon).", "rev-vdW-DF2 relaxation of a slab in our DFT code (84 atoms): 35 s on 16 vCPUs (AMD EPYC).", "rev-vdW-DF2 single point on a slab in our DFT code, with a search for lower electronic states, 3 runs (84 to 102 atoms): 17 to 1,129 s each on 16 vCPUs (AMD EPYC, Intel Xeon).", "r²SCAN+rVV10 single point on a slab in our DFT code, with a search for lower electronic states, 2 runs (84 to 102 atoms): 101 to 180 s each on 16 vCPUs (AMD EPYC).", "optB88-vdW single point on a slab in our DFT code, with a search for lower electronic states, 2 runs (84 to 102 atoms): 38 to 125 s each on 16 vCPUs (AMD EPYC, Intel Xeon).", "RPBE single point on a slab in our DFT code, with a search for lower electronic states, 2 runs (84 to 102 atoms): 43 to 49 s each on 16 vCPUs (AMD EPYC).", "searches for saddles and their ends with a learned potential, and not DFT (102 atoms): 49 s on one shared H100.", "rev-vdW-DF2 relaxation of a held top in our DFT code, with the learned potential PET-MAD choosing the steps (102 atoms): 446 s on 16 vCPUs (Intel Xeon).", "rev-vdW-DF2 force constants of an adsorbate by finite differences in our DFT code, 3 runs (102 atoms): 733 to 1,095 s each on 16 vCPUs (AMD EPYC, Intel Xeon)."]}